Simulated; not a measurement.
{"formula": "Dy2O3", "space_group": "Ia-3", "property": "relaxed structure and ground state", "method": {"name": "optB88-vdW", "program": "VASP 6.6.1", "in_general": "The crystal is relaxed with density functional theory in VASP, a plane-wave PAW code, using optB88-vdW, a nonlocal van der Waals functional, with spin. DFT starts from a learned potential's guess (PET-MAD or PET-OMat) where that lies near the starting structure, and from the starting structure too where the guess goes far. A few collinear magnetic orders are tried wherever a moment survives, and the relaxation keeps the starting symmetry unless such an order lowers it. All this is at 0 K, for perfectly ordered crystals, without zero-point energy, spin–orbit coupling or a Hubbard U. VASP gives the energies, forces and stresses, and our own optimiser moves the atoms and the cell, with the stress corrected for the finite cutoff.", "caveats": ["Holding 4f in the core can leave false steps in formation energy against La and Lu, which keep it in the valence. We haven't measured them in optB88-vdW. A frozen 4f shell overstates the lanthanides' contraction. In our r²SCAN tests against measured cells, insulators' volumes were typically 2% too large with Pr or Nd and 1 to 2% too small with Dy to Tm, against 0.5% too large with Y, La or Lu.", "Our PAW files hold the 4f electrons of Dy in the core, as those of a trivalent ion, so its 4f moments and levels are left out unless a method treats that shell by name."]}, "notes": ["Dy is calculated as trivalent, with its 4f electrons held in the core, so their moment and levels are left out.", "Holding 4f in the core can leave false steps in formation energy against La and Lu, which keep it in the valence. We haven't measured them in optB88-vdW. A frozen 4f shell overstates the lanthanides' contraction. In our r²SCAN tests against measured cells, insulators' volumes were typically 2% too large with Pr or Nd and 1 to 2% too small with Dy to Tm, against 0.5% too large with Y, La or Lu."], "structure": {"cell": {"a": 10.642}, "sites": [["Dy", "8a", 0, 0, 0], ["Dy", "24d", 0.2823, 0, 0.25], ["O", "48e", 0.0984, 0.1413, 0.6295]], "relaxed_in": "optB88-vdW", "starting_structure": "a calculated one from the Materials Project", "before_relaxation": {"space_group": "Ia-3", "cell": {"a": 10.665}, "sites": [["Dy", "8a", 0, 0, 0], ["Dy", "24d", 0.2821, 0, 0.25], ["O", "48e", 0.0989, 0.1411, 0.6293]]}}, "values": {"volume_Å3_per_atom": 15.07, "density_g_per_cm3": 8.22, "formation_energy_eV_per_atom": -3.863, "band_gap_eV": 3.93, "least_direct_gap_eV": 3.96, "magnetic_order_without_4f_moments": "none"}, "notes_on_the_results": {"notes": ["Relaxed Dy₂O₃: space group Ia-3, 40 atoms in the primitive cell, 15.07 Å³ per atom, 8.22 g/cm³", "Neighbours: Dy1 has 6 O at 2.29 Å [DyO₆ octahedron, angles 80 to 100°]. Dy2 has 6 O (2 at 2.25, 2 at 2.27 and 2 at 2.35 Å). O has 4 Dy at 2.25 to 2.35 Å. The shortest Dy–Dy distance is 3.53 Å.", "Formation energy: −3.863 eV per atom, from hcp Dy (space group P6_3/mmc) and O₂ molecules.", "Magnetism: no moments survive from a start with parallel spins. Dy's 4f moment is left out, since its 4f electrons are held in the core.", "Band gap (optB88-vdW): 3.93 eV, indirect, from a point near k = (0.5, 0, 0) to Γ. At their nearest, the two edges' k-points lie 0.30 Å⁻¹ apart. The least direct gap is 3.96 eV, at Γ. Here k is in the reciprocal axes of the conventional cell."]}, "run_times": {"this_calculation": ["The learned potential PET-OMat, first guess at the structure, which DFT may not use (40 atoms): 10 s on 4 vCPUs (Intel Xeon).", "VASP, optB88-vdW single point, 2 runs (40 atoms): 3.0 min (32 k-points) and 6.5 min (2×2×2 k-mesh, spin-polarised, light settings) on 32 vCPUs.", "The learned potential PET-OMat, finite-difference Hessian to precondition DFT's relaxation (40 atoms): 10 s on 4 vCPUs (Intel Xeon).", "VASP, optB88-vdW relaxation (40 atoms, 2×2×2 k-mesh, 3 steps): 4.5 min on 32 vCPUs (AMD EPYC).", "VASP, optB88-vdW single point with band energies (40 atoms, 3×3×3 k-mesh, bands at 38 k-points): 5.9 min on 32 vCPUs (Intel Xeon).", "Together these used 11 vCPU-hours."]}}